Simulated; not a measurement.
{"formula": "HfAl3", "space_group": "I4/mmm", "property": "relaxed structure and ground state", "method": {"name": "PBE0", "program": "dft", "in_general": "The crystal is relaxed with density functional theory in a plane-wave PAW code, using PBE0, a hybrid functional with a quarter of exact exchange, with spin. DFT starts from a learned potential's guess (PET-MAD or PET-OMat) where that lies near the starting structure, and from the starting structure too where the guess goes far. A few collinear magnetic orders are tried wherever a moment survives, and the relaxation keeps the starting symmetry unless such an order lowers it. All this is at 0 K, for perfectly ordered crystals, without zero-point energy, spin–orbit coupling, a Hubbard U or long-range dispersion forces. Here r²SCAN relaxes each crystal first and searches its magnetic orders. PBE0 then relaxes it again on a coarser k-mesh, and its energy is corrected to the usual mesh by the change that r²SCAN shows between the two. In HSE06, where we tested it, that leaves an error of about 2 meV per atom in an insulator, and up to 20 in a metal. Where both functionals give a crystal no moments and a gap of over 0.15 eV, and r²SCAN shows that the coarser mesh displaces its structure, that is corrected in the same way."}, "notes": ["PBE0 began from r²SCAN's result, and ran on a coarser k-mesh. Its energy is corrected to the usual mesh by the change that r²SCAN shows between the two, which in a metal leaves it uncertain by 5 to 20 meV per atom."], "structure": {"cell": {"a": 3.981, "c": 17.117}, "sites": [["Hf", "4e", 0, 0, 0.1187], ["Al", "4c", 0, 0.5, 0], ["Al", "4d", 0, 0.5, 0.25], ["Al", "4e", 0, 0, 0.3757]], "relaxed_in": "PBE0", "starting_structure": "a calculated one from the Materials Project", "before_relaxation": {"space_group": "I4/mmm", "cell": {"a": 3.97, "c": 17.086}, "sites": [["Hf", "4e", 0, 0, 0.1194], ["Al", "4c", 0, 0.5, 0], ["Al", "4d", 0, 0.5, 0.25], ["Al", "4e", 0, 0, 0.3751]]}}, "values": {"volume_Å3_per_atom": 16.96, "density_g_per_cm3": 6.35, "formation_energy_eV_per_atom": -0.47, "band_gap_eV": 0.0, "magnetic_order": "none"}, "notes_on_the_results": {"notes": ["Relaxed HfAl₃: space group I4/mmm, 8 atoms in the primitive cell, 16.96 Å³ per atom, 6.35 g/cm³", "Neighbours: Hf has 12 Al (4 at 2.82, 4 at 2.84 and 4 at 3.00 Å) [cuboctahedron]. Al1 has 8 Al (4 at 2.82 and 4 at 2.91 Å) and 4 Hf at 2.84 Å [cuboctahedron]. Al2 has 8 Al (4 at 2.82 and 4 at 2.93 Å) and 4 Hf at 3.00 Å [cuboctahedron]. Al3 has 4 Hf at 2.82 Å and 8 Al (4 at 2.91 and 4 at 2.93 Å) [cuboctahedron]. The shortest Hf–Hf distance is 3.98 Å.", "Formation energy: −0.470 eV per atom, from hcp Hf (space group P6_3/mmc) and fcc Al (space group Fm-3m).", "Magnetism: no moments.", "r²SCAN had relaxed the crystal to 16.85 Å³ per atom.", "Band gap (PBE0): none, so it is a metal."]}, "run_times": {"this_calculation": ["The learned potential PET-MAD, first guess at the structure, which DFT may not use (8 atoms): 7 s on 4 vCPUs (AMD EPYC).", "r²SCAN single point, 6 runs (8 atoms): from 4 s (147 k-points) to 14 s (243 k-points, spin-polarised, light settings) on 4 vCPUs, summing to 44 s.", "r²SCAN relaxation (8 atoms, 400 k-points, 5 steps): 15 s on 4 vCPUs (Intel Xeon Platinum 8488C).", "PBE0 relaxation (8 atoms, 147 k-points, 5 steps): 3.5 min on 16 vCPUs (Intel Xeon).", "Together these used 61 vCPU-minutes."]}}